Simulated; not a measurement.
{"material": "amorphous Mo₅₉Nb₂₅Ti₁₆", "nominal_atomic_percent": {"Mo": 59.0, "Nb": 25.0, "Ti": 16.0}, "how_its_cells_were_made": "The learned potential PET-MAD-S 1.6 cooled 6 melts of about 100 atoms (starting temperature 2000 to 2300 K) at 46 to 160 K/ps, with its pressure corrected to DFT's, to 45% of their starting temperature, and then to 300 K in a few ps. VASP, in r²SCAN at one k-point, without spin, then relaxed each glass's atoms and volume at 0 K. So fast a quench leaves more disorder than a real glass has, and the composition may really crystallise or unmix.", "cell": "Number 1 of 5. One cell's values scatter about the glass's.", "atoms_in_the_cell": {"Mo": 58, "Nb": 24, "Ti": 16}, "structure": {"method": "A learned potential's quench, relaxed in r²SCAN by VASP.", "cubic_cell_side_angstrom": 11.806, "positions_angstrom": {"Mo": [[3.28, 1.06, 1.75], [3.78, 10.75, 11.03], [10.59, 3.42, 2.55], [5.98, 8.09, 1.67], [11.36, 10.94, 2.31], [5.42, 1.72, 4.32], [4.15, 6.47, 9.65], [10.8, 6.63, 7.94], [8.25, 1.91, 7.52], [5.27, 10.51, 1.32], [10.68, 8.07, 2.97], [10.74, 2.14, 7.24], [6.29, 0.32, 6.49], [8.7, 4.34, 0.61], [2.96, 2.43, 4.28], [7.31, 0.08, 11.14], [9.62, 0.13, 8.86], [2.23, 9.91, 5.86], [0.75, 7.26, 5.66], [8.05, 1.36, 4.4], [11.11, 9.76, 5.1], [7.6, 5.58, 4.83], [4.44, 2.7, 7.0], [8.22, 7.52, 9.47], [6.92, 4.43, 8.9], [0.87, 8.75, 7.84], [0.27, 1.49, 9.43], [4.64, 3.33, 2.02], [8.15, 10.27, 1.09], [5.04, 11.37, 8.84], [1.63, 7.19, 1.32], [3.9, 8.07, 0.11], [4.81, 1.3, 11.5], [1.77, 5.64, 11.06], [1.81, 8.93, 10.63], [11.39, 3.01, 11.76], [9.15, 9.68, 10.51], [6.56, 6.18, 11.09], [11.61, 10.43, 9.72], [7.9, 6.44, 7.19], [8.12, 7.99, 3.14], [0.67, 1.54, 1.99], [4.98, 4.49, 4.52], [1.83, 6.48, 8.36], [0.11, 4.69, 6.61], [9.34, 5.61, 2.85], [6.86, 3.4, 6.1], [1.3, 8.7, 3.45], [9.12, 10.61, 3.43], [0.5, 2.95, 4.58], [3.46, 0.35, 6.39], [6.6, 3.19, 0.07], [6.34, 0.96, 1.87], [9.42, 4.38, 7.59], [11.77, 4.3, 9.44], [4.68, 3.94, 10.11], [9.45, 5.26, 10.15], [4.12, 11.38, 3.82]], "Nb": [[1.78, 4.11, 1.97], [11.35, 9.06, 0.56], [1.6, 2.1, 6.9], [5.07, 9.83, 6.11], [5.94, 7.84, 7.97], [0.06, 11.46, 6.88], [9.06, 1.37, 1.56], [10.39, 0.14, 11.61], [3.26, 1.58, 9.29], [8.68, 7.43, 0.49], [9.08, 2.53, 10.28], [4.95, 5.32, 7.21], [8.93, 11.35, 6.12], [1.5, 0.0, 4.11], [3.71, 8.98, 8.66], [3.85, 8.82, 3.34], [6.61, 10.48, 3.76], [5.77, 7.39, 4.69], [9.91, 9.17, 7.72], [6.46, 5.66, 2.11], [3.37, 6.14, 3.23], [11.26, 7.44, 10.22], [10.04, 6.88, 5.37], [0.29, 5.6, 3.66]], "Ti": [[2.43, 4.13, 8.63], [10.67, 0.93, 4.4], [7.37, 10.38, 8.46], [4.09, 5.46, 0.59], [3.28, 7.49, 6.04], [7.46, 3.33, 2.99], [7.8, 8.84, 5.81], [2.14, 11.14, 8.67], [2.52, 4.71, 5.75], [11.14, 5.76, 0.78], [6.22, 9.08, 10.79], [6.37, 1.73, 9.31], [1.48, 0.25, 11.39], [2.36, 2.99, 11.5], [2.17, 10.32, 1.52], [9.66, 3.71, 5.05]]}}, "density": {"method": "The volume that VASP's r²SCAN gave after the learned potential's quench.", "known_error": "Against 31 measured amorphous metals it was 3% high on average, and its root-mean-square error in a change was 9%.", "g_per_cm3": 8.64}, "resistivity": {"method": "Calculated by the Kubo–Greenwood formula, in r²SCAN without spin, by our plane-wave PAW DFT code, at 500 eV on a shifted 3×3×3 mesh. The formula's delta function is broadened to a half-width of 0.1 eV at 1/e of its height. The conductivity is averaged over the axes. The structure is VASP's relaxed one, with no thermal motion, so the temperature enters only by the Fermi function. Spin–orbit coupling, localisation beyond the cell, and a real sample's impurities, voids and surfaces are left out.", "known_error": "It narrowly missed our bar on 93 measured amorphous metals with under 40% of Mn, Fe and Co. It was about 10% low on average, and the root-mean-square error of the logarithm was 26% (32% among films), against 53% for one constant. By a split made afterwards, the 71 that are based on transition metals give 21% against 28%, with 83% of clearly different pairs in the right order, where our bar is 85%. All ten that measure over 300 µΩ cm came out at 0.4 to 0.7 of that. Only one of the 93 held nitrogen, and none was a boride or phosphide of an early transition metal.", "cautions": ["Some of these results are doubtful; see the notes after them."], "at_300_k_microohm_cm": 111.0, "at_other_broadenings_microohm_cm": {"0.05 eV": 109.0, "0.2 eV": 109.0, "0.4 eV": 106.0}, "notes_on_the_results": {"cautions": ["In this cell, Bragg reflections are stronger than in most of our glasses, and such partial order can lower the resistivity.", "Among the checked alloys that were calculated at 100 to 200 µΩ cm, one constant did as well as this method (22%), so a small difference from another such alloy may not be real."]}}, "density_of_states": {"method": "Our sums over the same levels, in r²SCAN without spin, by our plane-wave PAW DFT code, each broadened by exp(−x²/s²) with s = 0.15 eV, and counting both spins.", "known_error": "It wasn't checked against measurements. A measured Sommerfeld coefficient is larger than the bare one, by the electrons' coupling to vibrations and spins.", "at_the_fermi_level_per_ev_and_atom": 0.93}, "run_times": ["r²SCAN ground state and Kubo–Greenwood sums in our DFT code (98 atoms): 346 s on 16 vCPUs (AMD EPYC)."]}